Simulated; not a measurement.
{"property": "core-level binding energies and their shifts (XPS)", "molecule": "Hf(NMe2)4", "molecule_name": "tetrakis(dimethylamido)hafnium", "structure_from": "One conformer of a single free molecule, which r²SCAN+rVV10 in our DFT code relaxed from the learned potential OrbMol's. Some such vapours are largely dimers, and some of these compounds may never have been made.", "series": ["Core levels of compounds of Hf, as free molecules, changing the ligands", "Core levels of the compounds M(NMe2)4, as free molecules, changing the central atom M"], "definition": "A binding energy is the energy that takes one electron out of that atom's core shell, with the other electrons relaxed and the nuclei held, as in the main line of an X-ray photoelectron spectrum (XPS). It counts from the vacuum level. A shift is this line less the other, so that a positive one is a higher binding energy. Its initial-state part is the change in the depth of the shell's Kohn–Sham level without a hole, and its final-state part is the rest, which is negative where the hole is better screened. Satellites, multiplets and vibrations are left out.", "method": "Plane-wave PAW DFT in VASP 6.6.1, in r²SCAN, HSE06, RPBE and PBEsol, all on that one structure, with a cutoff of 450 eV, real-space projectors, Gaussian smearing of 0.05 eV and a cube 18 Å wide, with the Coulomb kernel cut off. The PAW files are Hf_sv_GW, C, N_GW and H. Each energy is the difference of two self-consistent total energies, with and without the hole (ΔSCF). The hole is spherical and has no spin, and the rest of the core is frozen. The runs have no spin. The electron leaves the molecule. With a hole the bands' fillings are held, with few or no empty bands, so VASP's warnings of too few bands and of their order are expected. The energy is minimised until a step gains under 3 meV, or for at most 40 steps (twice, if those still gain over 30), in PBEsol from the ground state's orbitals, and then in each other functional from the last one's. That aims at the state which grows out of the ground state, though where the hole pulls an empty level down, electrons can drift into it. Charges are Bader's, from critic2, and count the hole's own. They're only a rough guide to a shift, since a hole makes its atom's basin swell, and the border between two atoms of one element moves easily.", "scale": "The calculation gives only differences, so each functional is made to match one measured line of each element, which no shift depends on: Hf 4f7/2 at 14.2 eV from the Fermi level in hafnium (as given by the X-Ray Data Booklet), with HSE06 made to match r²SCAN on HfCl4 gas instead; C 1s at 290.84 eV in CH4 gas (as given by Wang and Chong, 2025); N 1s at 405.52 eV in NH3 gas (as given by Jana and Herbert, 2023). ", "known_errors": "Our lab check was on free molecules. r²SCAN missed 90 measured shifts between two gases or two atoms of one by 0.14 eV on average, or 7% of their mean size (HSE06 by 0.16 eV, RPBE by 0.21 eV and PBEsol by 0.17 eV), and by 0.8 at most, and had the right sign in 86 of the 86 of 0.2 eV or more. That met our own marks. It didn't cover all of this molecule's elements. A transition metal's own line in a compound is less sure: r²SCAN missed 6 measured shifts of Ti, Cr, Fe and Co between gases by 0.45 eV on average, or 18% (HSE06 by 0.30 eV). The scale of Hf is set in a metallic crystal, and carries over to other materials less well. On such scales r²SCAN's binding energies of gases were off from measurements by -0.1 to +0.1 eV for Sn, -1.2 to -0.3 eV for Ti, -1.1 to -0.3 eV for Cr, +0.3 to +0.4 eV for Fe and +0.2 to +0.9 eV for Co (at most 0.3%), and no other element was tested. A distance between such a line and another element's has that error too, and shifts between like compounds should be surer. On the molecules by which we chose the PAW files, r²SCAN's shifts differed on average from those of all-electron PySCF, whose whole core relaxes, by 0.04 eV for Hf (2%; 3 molecules; 0.25 eV in the final-state part alone), 0.05 eV for C (1%; 10 molecules; 0.03 eV in the final-state part alone) and 0.04 eV for N (1%; 8 molecules; 0.02 eV in the final-state part alone). A line also depends on its structure: bonds 0.02 Å shorter moved one molecule's Hf 4f by 0.22 eV.", "lines": [{"line": "Hf 4f7/2", "atom": "Hf1", "which_is": "Hf bonded to 4 N", "atoms_like_it_with_itself": 1, "bond_lengths_ang": {"N": [2.03, 2.03, 2.03, 2.03]}, "binding_energy_eV": {"r²SCAN": 20.19, "HSE06": 20.19, "RPBE": 20.01, "PBEsol": 19.92}, "shifts": [{"from": "free HfCl4's Hf bonded to 4 Cl", "eV": {"r²SCAN": -4.07, "HSE06": -4.08, "RPBE": -3.91, "PBEsol": -3.97}, "initial-state_part_in_r²SCAN_eV": -3.68, "final-state_part_in_r²SCAN_eV": -0.39}], "in_r²SCAN": {"bader_charge_without_and_with_the_hole_e": [2.32, 2.31]}}, {"line": "C 1s", "atom": "C2", "which_is": "C bonded to 3 H and N", "atoms_like_it_with_itself": 8, "bond_lengths_ang": {"H": [1.09, 1.1, 1.1], "N": [1.44]}, "binding_energy_eV": {"r²SCAN": 290.85, "HSE06": 290.88, "RPBE": 290.78, "PBEsol": 290.83}, "shifts": [{"from": "free CH4's C bonded to 4 H", "eV": {"r²SCAN": 0.01, "HSE06": 0.04, "RPBE": -0.06, "PBEsol": -0.01}, "initial-state_part_in_r²SCAN_eV": 0.89, "final-state_part_in_r²SCAN_eV": -0.88}], "in_r²SCAN": {"bader_charge_without_and_with_the_hole_e": [0.36, -0.73], "range_of_the_like_atoms'_initial-state_shifts_from_this_one_eV": [0.0, 0.13]}}, {"line": "N 1s", "atom": "N3", "which_is": "N bonded to 2 C and Hf", "atoms_like_it_with_itself": 4, "bond_lengths_ang": {"C": [1.44, 1.45], "Hf": [2.03]}, "binding_energy_eV": {"r²SCAN": 402.96, "HSE06": 403.0, "RPBE": 402.9, "PBEsol": 403.13}, "shifts": [{"from": "free NH3's N bonded to 3 H", "eV": {"r²SCAN": -2.56, "HSE06": -2.52, "RPBE": -2.62, "PBEsol": -2.39}, "initial-state_part_in_r²SCAN_eV": -0.37, "final-state_part_in_r²SCAN_eV": -2.19}], "in_r²SCAN": {"bader_charge_without_and_with_the_hole_e": [-1.32, -1.2]}}], "agreement_of_the_functionals": {"shifts_whose_sign_they_agree_on": 2, "shifts_whose_sign_they_disagree_on": 0, "other_shifts_within_0.1_eV_of_zero_in_one_or_more": 1, "their_mean_span": "0.17 eV, or 7% of the shifts' mean size"}, "structure": {"about": "In Å. The atoms with lines are numbered.", "atoms": ["Hf1 0.00 0.00 0.00", "C2 -3.08 0.54 -0.51", "N3 1.21 1.60 -0.35", "C -1.74 0.05 -2.44", "N -1.75 0.25 -1.00", "H -2.40 -0.77 -2.75", "H -2.07 0.95 -2.98", "H -0.73 -0.19 -2.79", "H -3.49 1.45 -0.95", "H -3.06 0.67 0.58", "H -3.78 -0.28 -0.73", "C 2.30 -1.91 -1.04", "N 0.93 -1.70 -0.64", "C 0.12 -2.89 -0.79", "H 2.37 -2.22 -2.10", "H 2.88 -0.99 -0.93", "H 2.78 -2.69 -0.44", "H -0.92 -2.70 -0.50", "H 0.49 -3.72 -0.16", "H 0.11 -3.25 -1.83", "C 1.08 2.66 -1.32", "C 2.35 1.79 0.52", "H 0.21 2.50 -1.95", "H 1.97 2.72 -1.97", "H 0.97 3.64 -0.84", "H 2.42 0.98 1.26", "H 3.30 1.79 -0.04", "H 2.30 2.74 1.07", "C -0.74 1.06 2.70", "N -0.38 -0.15 1.99", "C -0.29 -1.29 2.87", "H -0.78 1.92 2.02", "H -1.73 0.98 3.18", "H -0.01 1.30 3.49", "H -0.01 -2.19 2.31", "H 0.46 -1.14 3.66", "H -1.25 -1.49 3.38"]}, "run_times": ["the ground state of a molecule in VASP, in PBEsol and then RPBE and then r²SCAN and then HSE06 (37 atoms): 431 s on 16 vCPUs (AMD EPYC).", "a core hole of a molecule in VASP, in PBEsol and then RPBE and then r²SCAN and then HSE06, 3 runs (37 atoms): 306 to 429 s each on 16 vCPUs (AMD EPYC)."]}